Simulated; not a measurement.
{"formula": "CaCd2NpO6", "space_group": "R3", "property": "magnetic ground state among collinear orders", "method": {"name": "r²SCAN", "program": "dft", "known_error": "On compounds of Ce, Yb and the actinides in our tests, it told rightly whether a magnet has a net moment or is an antiferromagnet in 29 of 41, and gave moments to 30 of 43 that have no magnetic order."}, "notes": ["The moments are spins alone, and a site's is that within a sphere whose radius is about 0.4 of its atom's shortest bond.", "A label such as O1 counts that element's sites, in the structure's order.", "The values with spin–orbit coupling rest on a further run, with no atom moved and the spins started along c. All the others leave it out. A small change in an actinide's spin doesn't show that the coupling matters little.", "A partly filled 5f shell has several states in r²SCAN, and a calculation can end in one that is up to 0.1 eV per atom above the lowest, with another gap and another ranking of the magnetic orders.", "The moments on neptunium are the spins alone, without the orbital moment, which opposes the spin and is usually as large or larger. The real moments on neptunium, and their order, may be quite different, or they may vanish.", "r²SCAN puts the filled 5f levels of neptunium too high and the empty ones too low, so the real gap may be much wider than r²SCAN's, as it was by 1.5 to 2 eV in our tests of three dioxides.", "With spin–orbit coupling a gap in r²SCAN is usually too narrow, so it needn't be nearer the real one than the gap without."], "caution": "Some of these results are doubtful; see the notes after them.", "structure": {"cell": {"a": 5.694, "c": 15.098}, "sites": [["Ca", "3a", 0, 0, 0], ["Cd", "3a", 0, 0, 0.2144], ["Cd", "3a", 0, 0, 0.7215], ["Np", "3a", 0, 0, 0.5072], ["O", "9b", 0.0138, 0.7234, 0.5931], ["O", "9b", 0.0398, 0.3391, 0.1017]], "relaxed_in": "r²SCAN", "starting_structure": "a calculated one from the Alexandria database"}, "values": {"magnetic_order": "ferromagnetic", "kind_of_order_is_decided_in_this_method": false, "net_moment_μB_per_formula_unit": 1.0, "magnetisation_T": 0.082, "site_moments_μB": {"Np": 1.04, "O1": -0.05, "O2": -0.04}, "with_spin_orbit": {"sizes_of_spin_moments_μB": {"Np": 0.96}, "net_spin_moment_μB_per_formula_unit": 0.95}, "without_it_on_the_same_k_points": {"sizes_of_spin_moments_μB": {"Np": 1.04}, "net_spin_moment_μB_per_formula_unit": 1.0}, "list_of_orders": [{"order": "spins opposed in none of the Np–Np pairs at 5.69 Å and all at 6.01 Å", "energy_meV_per_magnetic_atom": 0.0}, {"order": "spins opposed in none of the Np–Np pairs at 5.69 Å and half at 6.01 Å", "energy_meV_per_magnetic_atom": 0.0}, {"order": "parallel spins", "energy_meV_per_magnetic_atom": 0}, {"order": "spins opposed in 2/3 of the Np–Np pairs at 5.69 Å and 1/3 at 6.01 Å", "energy_meV_per_magnetic_atom": 0.2}]}, "ground_state": {"method": "r²SCAN", "program": "dft", "energy_above_hull_meV_per_atom": 31}, "notes_on_the_results": {"notes": ["By their coarse meshes of k-points, the list's energies can be several meV off.", "The lowest orders that were compared lie within 1 meV per magnetic atom of each other, so in this method the crystal would order only below about 10 K, if at all, unless other pairs of spins couple more strongly.", "The magnetic order is undecided, since the lowest states are too close to rank with confidence. One of them has opposed spins and no net moment, and the values are for another.", "This is the lowest state found from six collinear starts. The list's distances and energies, per Np, are from rougher runs with fewer k-points, on the structure relaxed from parallel spins. With the full k-points, and relaxed only where that promised a gain, the best other state lies within 0.1 meV per Np of it. The list leaves out further states, from +0.4 up."]}}